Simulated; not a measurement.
{"formula": "La2Pt3AuSn4", "space_group": "P-4m2", "property": "plasma frequency and Fermi velocity", "method": {"name": "r²SCAN", "program": "The DFT code and BoltzTraP2 26.3.1", "known_error": "In our tests on 28 metals, its plasma frequencies missed the measured ones by 13% in the median and were mostly too high, most of all in the magnets Fe and FeSn, at 1.7 and 2.6 times the measured."}, "notes": ["BoltzTraP2 interpolated the bands from 228 irreducible k-points. The sums over the Fermi surface are at 300 K, without spin–orbit coupling. The plasma frequency is Drude's, unscreened. All electrons are taken to have one mean free path λ, which isn't calculated. Correlations that make electrons heavier are left out."], "values": {"plasma_frequency_eV": 4.68, "rms_fermi_velocity_1e5_m_per_s": 6.96, "resistivity_times_mean_free_path_1e-16_ohm_m2": 16.0, "lowest_plasma_frequency_eV": 3.86, "highest_plasma_frequency_eV": 5.04, "resistivity_times_mean_free_path_along_best_axis_1e-16_ohm_m2": 13.9, "resistivity_times_mean_free_path_along_worst_axis_1e-16_ohm_m2": 22.9}, "structure": {"cell": {"a": 4.64, "c": 10.711}, "sites": [["La", "2g", 0, 0.5, 0.2437], ["Pt", "1a", 0, 0, 0], ["Pt", "2g", 0, 0.5, 0.6244], ["Au", "1b", 0.5, 0.5, 0], ["Sn", "1c", 0.5, 0.5, 0.5], ["Sn", "1d", 0, 0, 0.5], ["Sn", "2g", 0, 0.5, 0.868]], "relaxed_in": "r²SCAN", "starting_structure": "a calculated one from the Alexandria database"}, "ground_state": {"method": "r²SCAN", "program": "dft", "energy_above_hull_meV_per_atom": 12, "magnetic_order": "none"}, "notes_on_the_results": {"notes": ["The plasma frequency is 5.04 eV in the ab plane and 3.86 along c, with a root mean square of 4.68. On their own k-mesh, these sums have 0.40 states per eV and atom at the Fermi level.", "The resistivity times λ is 13.9 × 10⁻¹⁶ Ω m² in the ab plane and 22.9 along c, with a harmonic mean of 16.0."]}, "run_times": {"this_property": ["r²SCAN single point with band energies (10 atoms, 196 k-points, bands at 40 k-points): 31 s on 4 vCPUs (AMD EPYC).", "r²SCAN single point with band energies, 4 runs (10 atoms, 196 k-points): from 8 s (bands at 98 k-points) to 41 s (bands at 320 k-points) on 16 vCPUs (AMD EPYC), summing to 1.9 min.", "BoltzTraP2, band interpolation and Boltzmann transport, 3 runs (10 atoms, 6 bands): from 4 s (40 irreducible k-points) to 7 s (228 irreducible k-points) on 4 vCPUs (Intel Xeon), summing to 18 s.", "Together these used 34 vCPU-minutes."]}}